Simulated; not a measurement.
{"material": "amorphous Si₄₅Al₂₃Zn₂₁Ba₁₁ oxide", "nominal_atomic_percent": {"Al": 8.97, "Ba": 4.29, "O": 61.01, "Si": 17.54, "Zn": 8.19}, "how_its_cells_were_made": "The learned potential PET-MAD-S 1.6 cooled 6 melts of about 100 atoms (starting temperature 3700 to 4400 K) at 81 to 96 K/ps, with its pressure corrected to DFT's, to 45% of their starting temperature, and then to 300 K in a few ps. VASP, in r²SCAN+rVV10 without spin, then relaxed each glass's atoms and volume at 0 K. Springs kept the hot anions from pairing. So fast a quench leaves more disorder than a real glass has, and the composition may really crystallise or unmix.", "cell": "Number 2 of 6. One cell's values scatter about the glass's.", "atoms_in_the_cell": {"Al": 8, "Ba": 5, "O": 59, "Si": 17, "Zn": 8}, "structure": {"method": "A learned potential's quench, last relaxed in r²SCAN+rVV10 by our DFT code.", "cubic_cell_side_angstrom": 11.088, "positions_angstrom": {"Al": [[7.91, 0.74, 0.15], [4.8, 10.55, 2.96], [1.73, 1.57, 5.37], [2.27, 1.18, 2.13], [3.91, 4.14, 9.29], [1.07, 2.34, 9.0], [4.91, 6.6, 11.07], [8.46, 10.0, 5.68]], "Ba": [[6.17, 3.74, 1.74], [4.84, 4.37, 5.73], [2.46, 9.14, 0.37], [10.1, 9.51, 2.67], [5.53, 9.5, 8.68]], "O": [[9.27, 3.92, 6.49], [2.81, 2.73, 1.49], [8.14, 6.7, 6.93], [0.33, 1.48, 10.31], [4.27, 4.87, 3.02], [6.79, 1.21, 8.36], [4.06, 10.06, 4.55], [5.82, 0.82, 3.34], [1.22, 8.22, 5.9], [5.34, 3.25, 8.9], [0.95, 9.96, 7.74], [3.79, 5.25, 7.94], [3.9, 7.02, 1.4], [5.89, 9.12, 2.57], [3.76, 7.28, 3.96], [8.48, 4.21, 3.3], [3.05, 10.45, 9.47], [4.15, 7.31, 9.56], [9.28, 5.94, 9.42], [1.75, 1.88, 3.65], [3.52, 1.56, 5.58], [0.89, 5.46, 0.16], [6.58, 6.28, 4.78], [9.35, 1.47, 7.67], [6.73, 10.73, 0.77], [1.9, 7.1, 8.22], [8.04, 3.46, 8.76], [6.69, 2.58, 5.02], [10.16, 9.65, 5.6], [8.04, 10.23, 7.33], [8.48, 11.05, 9.74], [0.86, 0.3, 1.54], [5.7, 8.4, 0.01], [5.79, 0.25, 5.93], [8.1, 0.29, 4.68], [1.87, 5.74, 2.52], [4.12, 4.93, 10.83], [8.21, 8.14, 9.17], [9.44, 0.78, 0.99], [9.24, 6.52, 4.44], [0.59, 5.6, 6.52], [7.7, 8.57, 5.02], [10.24, 5.75, 2.08], [3.48, 10.99, 1.98], [2.31, 3.45, 9.52], [8.17, 8.51, 0.97], [4.19, 7.69, 6.96], [7.03, 2.2, 10.8], [10.84, 9.96, 10.91], [10.95, 4.51, 4.24], [0.6, 7.85, 1.59], [3.5, 10.44, 7.01], [10.74, 3.46, 8.68], [6.5, 5.85, 0.34], [10.47, 7.6, 7.72], [2.4, 4.54, 4.96], [1.85, 1.26, 7.88], [0.79, 2.86, 6.1], [1.3, 10.92, 5.32]], "Si": [[9.7, 5.23, 3.52], [6.65, 9.15, 1.07], [4.17, 0.12, 5.74], [6.74, 2.6, 9.24], [8.23, 0.45, 8.22], [0.62, 6.27, 1.58], [0.9, 4.35, 5.5], [3.46, 6.24, 2.73], [9.02, 7.05, 8.25], [2.31, 10.83, 8.13], [6.64, 1.01, 4.72], [0.77, 7.09, 7.07], [7.94, 6.98, 5.32], [0.56, 9.79, 6.16], [9.36, 3.12, 7.85], [10.91, 0.44, 0.31], [3.53, 6.83, 8.16]], "Zn": [[2.57, 3.64, 3.24], [2.39, 4.12, 0.33], [9.28, 9.28, 10.24], [8.38, 3.38, 5.0], [3.25, 8.4, 5.44], [5.7, 7.66, 3.82], [10.86, 5.0, 9.83], [7.91, 6.83, 10.81]]}}, "density": {"method": "The volume that VASP's r²SCAN+rVV10 gave after the learned potential's quench.", "known_error": "It was 4% from the measured density (root mean square) in 45 oxide glasses and dense films.", "g_per_cm3": 3.47}, "thermal_conductivity": {"method": "Calculated by the harmonic theory of Allen and Feldman, in r²SCAN+rVV10 without spin, by our plane-wave PAW DFT code. That relaxed the cell's atoms again at its volume, to 0.003 eV/Å, and found its force constants by perturbation theory, at 500 eV and Γ. They were interpolated to 4×4×4 wavevectors, with the long-ranged forces of the Born charges. A mode's diffusivity sums its couplings to the others by the heat flux, and we gave that sum's delta function a Gaussian's standard deviation of 1.4 meV, which is four spacings of the lower half of the modes. The modes have Bose–Einstein statistics, and the structure is frozen at every temperature. Anharmonicity, the long free paths of sound waves, any electrons' heat and a film's interfaces are left out.", "known_error": "It usually reads low, and it failed its check on films. For about 55 bulk oxide glasses at room temperature, it gave a median 0.8 of the measured value, and 0.65 to 1.1 for eight in ten. About a quarter of those were measured as diffusivities, which we multiplied by our own heat capacities. For 19 oxide and nitride films the median was 0.8 too, but that range was 0.5 to 1.6, and it predicted the changes between one laboratory's films no better than assuming none. In–Zn and In–Ga–Zn oxides read 0.45 to 0.75, and no oxide of Hf or Zr could be checked. Other temperatures are nearly unchecked, and the cold values can be much lower still, as Si₃N₄'s was at 100 K.", "at_300_k_w_per_m_k": 0.696, "along_x_y_and_z_at_300_k_w_per_m_k": [0.759, 0.694, 0.634], "by_temperature_w_per_m_k": {"100 K": 0.389, "150 K": 0.509, "200 K": 0.591, "250 K": 0.651, "300 K": 0.696, "400 K": 0.756, "500 K": 0.794, "600 K": 0.818}}, "dielectric_response": {"method": "Perturbation theory in r²SCAN+rVV10 by our DFT code, on a shifted 2×2×2 mesh, with the ions' part from the harmonic modes at Γ. One soft mode can dominate that part in a cell.", "known_error": "These weren't themselves checked against measurements. In 356 oxide cells both constants were a median 2% above those of a method in VASP, whose static constant erred by about 25% against measured oxides. That one was 1.6 to 1.8 times too high for five of nine films with much La or Zr, and only 0.4 to 0.6 of the four highest measured constants, those of Nb₂O₅, SrTa₂O₆, LaLuO₃ and a bismuth borate.", "electronic_dielectric_constant": 2.65, "static_dielectric_constant": 7.6, "mean_born_charges_e": {"Al": 2.71, "Ba": 2.63, "O": -1.75, "Si": 3.12, "Zn": 1.96}}, "run_times": ["r²SCAN+rVV10 relaxation, perturbation theory with a field and Allen–Feldman sums in our DFT code (97 atoms): 507 s on 16 vCPUs (AMD EPYC)."]}